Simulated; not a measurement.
{"formula": "BaGeN2", "space_group": "Cmce", "property": "Bader charges", "method": {"name": "r²SCAN, with Bader's analysis of the density", "program": "our DFT code", "known_error": "In our tests on over 100 crystals, our DFT code's and VASP's mean charges of an element differed by 0.01 e in the median, and by about 0.3 e at most, in perchlorates, where our DFT code's match a calculation with all the electrons."}, "notes": ["A Bader charge is not an oxidation state: in a salt it's usually smaller, and in an alloy it also counts how the atoms share the space.", "Our own script averages the atoms' charges, and gives any maximum of the density on a bond between two like atoms of a non-metal or metalloid to those atoms.", "The remaining notes are on the crystal's structure and ground state.", "The gap in r²SCAN is typically 20 to 30% too narrow, by our tests."], "structure": {"cell": {"a": 5.807, "b": 11.868, "c": 7.701}, "sites": [["Ba", "8f", 0, 0.1715, 0.0714], ["Ge", "8f", 0, 0.0554, 0.6453], ["N", "8e", 0.25, 0.3775, 0.25], ["N", "8f", 0, 0.1004, 0.4066]], "relaxed_in": "r²SCAN", "starting_structure": "a calculated one from the Open Quantum Materials Database"}, "values": {"mean_charges_e": {"Ba": 1.48, "Ge": 1.95, "N": -1.72}, "mean_basin_volumes_Å3": {"Ba": 24.3, "Ge": 9.4, "N": 16.3}}, "ground_state": {"method": "r²SCAN", "program": "our DFT code", "energy_above_hull_meV_per_atom": 0, "magnetic_order": "none"}, "run_times": {"this_property": ["Our DFT code, r²SCAN single point with Bader charges (16 atoms, 160 k-points): 28 s on 4 vCPUs (AMD EPYC)."]}}